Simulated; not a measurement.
{"material": "amorphous Y₁O₁.₂₉N₀.₁₄ on monolayer WS₂", "family": "amorphous insulators on monolayer channels", "design": {"channel": "WS2", "host": "Y", "guest": "Y", "share": 0.4, "nitrogen": 0.1}, "what": "one periodic stack of partly crystallised Y₁O₁.₂₉N₀.₁₄ and monolayer WS₂, with two interfaces", "formula": "W12Y45H8N7O61S24", "method": "A stack is periodic, with one perfect trigonal prismatic sheet of 12 formula units between the two faces of a film of the insulator. The film was melted and quenched alone by the learned potential PET-MAD, with every mass set to 25 u, and four hydrogens on each face, which extra anions balance (two H₂O in an oxide). Restraints kept it within 21 Å, the anions apart, and each hydrogen on an anion near its face. That potential, with D3's dispersion, laid the sheet on the film and set the stack's height. Then r²SCAN+rVV10 relaxed its atoms for up to about eight steps at Γ, and r²SCAN at one other k-point lined up the sheet and the film's middle by the potentials at their atoms. The insulator's edges are medians over 6 cells of the glass alone, which PET-MAD quenched and r²SCAN relaxed. They are from PBE0 with 1/ε∞ of exact exchange, in one snapshot of PET-MAD's zero-point and 300 K vibrations. The sheet is cut from the 2H crystal, as r²SCAN+rVV10 relaxes that. Its edges are the free sheet's in HSE06, each moved as spin–orbit coupling moves r²SCAN's. The code is our DFT code, but for the crystal, the spin–orbit shifts and the glass's ε∞, which are VASP's.", "check_against_measurements": {"summary": "This method failed its check, against 20 barriers for holes by photoemission on MoS₂ and WS₂ of one or more layers. A change of insulator was 1.31 eV off (root mean square), where 0.5 was allowed and predicting no change gives 1.28. The values were 1.0 eV off, and the worst, one each of TiO₂ and ZnO, 2.5 eV. Three changes of channel on silica were 0.95 eV off, against 0.57. Six conduction edges by internal photoemission were from 0.4 eV too low to 1.4 eV too high. These figures are from before hydrogen was tethered to the anions in the melt. The channel's gap, which the barrier for electrons subtracts, is unchecked, as are the density, the permittivity and the bonds.", "properties": {}}, "caveats": ["The barriers rest on the dipoles of the film's faces, which the potential and the assumed amount of hydrogen set, and the standard errors leave that out. The potential feels no long-range field, and nothing keeps a film unpolarised. So a stack's barriers are for the film's middle, between faces whose own can differ by 2 eV. An insulator that is grown on a sheet may meet it quite differently, and its screening of the sheet's gap isn't included.", "A stack has a gap if r²SCAN gives it over 0.3 eV at its one k-point. The others are averaged in, and the mean is unsound if they are the majority.", "By our own rule, a cell is partly crystallised if its cations' strongest Bragg peak is over half a perfect crystal's. Glassy ones have 0.15 to 0.4 of it, and some lie between.", "The hybrid's gaps of these glasses can miss those of real films by about 2 eV either way. Silica's is 9.9 eV against a measured 8.9 (Afanas'ev and Stesmans, 2000).", "The quick quench leaves defects in some films, such as molecules of water, or silicon with under four anions."], "against_photoemission": "This very pair wasn't compared. In the check's Y₂O₃ on monolayer WS₂, the barrier for holes is 1.40 eV below one group's measured value. Nitrogen moves the valence edge, and this design may miss by another amount.", "this_stack": {"electron_barrier_ev": null, "hole_barrier_ev": null, "r2scan_gap_at_one_k_point_ev": 0.117}, "mean_of_all_stacks": {"electron_barrier_ev": null, "hole_barrier_ev": null, "percent_with_a_gap": 37.5}, "partly_crystallised": true, "strongest_bragg_peak_of_the_cations": 0.544, "closest_pair_across_without_hydrogen": {"atoms": "S–O", "angstrom": 2.69}, "hydrogens_on_no_anion": 0, "oxygens_with_two_or_more_hydrogens": 0, "quench_ps": 13.8, "structure_from_learned_potential": {"lattice_angstrom": [[10.97, 0.0, 0.0], [-5.485, 9.5, 0.0], [0.0, 0.0, 24.194]], "sites_fractional": [["W", 0.1479, 0.6558, 0.0709], ["S", 0.8165, 0.3253, 0.0042], ["S", 0.8138, 0.3232, 0.1334], ["W", 0.3162, 0.9928, 0.0699], ["S", 0.9815, 0.6551, 0.0057], ["S", 0.9818, 0.659, 0.1347], ["W", 0.1491, 0.1584, 0.069], ["S", 0.8156, 0.8225, 0.0036], ["S", 0.8172, 0.8269, 0.1333], ["W", 0.3157, 0.4913, 0.0703], ["S", 0.9835, 0.1592, 0.0039], ["S", 0.9804, 0.1567, 0.1319], ["W", 0.4853, 0.8252, 0.07], ["S", 0.1503, 0.4923, 0.0054], ["S", 0.1481, 0.49, 0.1353], ["W", 0.482, 0.3232, 0.0696], ["S", 0.15, 0.9934, 0.0052], ["S", 0.1475, 0.9907, 0.1329], ["W", 0.6501, 0.6589, 0.0698], ["S", 0.3164, 0.3254, 0.005], ["S", 0.3144, 0.3221, 0.1338], ["W", 0.8148, 0.9902, 0.0677], ["S", 0.4824, 0.6569, 0.0056], ["S", 0.4838, 0.6587, 0.1346], ["W", 0.6491, 0.1575, 0.0685], ["S", 0.3155, 0.823, 0.008], ["S", 0.3175, 0.8257, 0.1346], ["W", 0.8155, 0.4897, 0.0698], ["S", 0.4817, 0.1577, 0.0042], ["S", 0.4825, 0.157, 0.1338], ["W", 0.9816, 0.8243, 0.0685], ["S", 0.649, 0.4912, 0.0058], ["S", 0.6494, 0.491, 0.1339], ["W", 0.9822, 0.3256, 0.0691], ["S", 0.6478, 0.9901, 0.0034], ["S", 0.6516, 0.9929, 0.133], ["O", 0.4931, 0.3532, 0.8065], ["Y", 0.3034, 0.9325, 0.7573], ["Y", 0.5356, 0.7607, 0.6767], ["Y", 0.6448, 0.531, 0.754], ["O", 0.4525, 0.5516, 0.7507], ["O", 0.8227, 0.0744, 0.5148], ["O", 0.1397, 0.9926, 0.7737], ["Y", 0.2868, 0.8443, 0.8913], ["O", 0.1182, 0.7207, 0.2923], ["O", 0.7832, 0.5558, 0.5799], ["O", 0.0691, 0.5247, 0.6053], ["Y", 0.5298, 0.154, 0.6604], ["Y", 0.9289, 0.6362, 0.5022], ["N", 0.1772, 0.7153, 0.8209], ["O", 0.6348, 0.7643, 0.4039], ["Y", 0.9381, 0.6336, 0.87], ["Y", 0.6284, 0.6659, 0.4904], ["N", 0.3096, 0.2418, 0.3369], ["O", 0.9516, 0.4416, 0.841], ["O", 0.8502, 0.4391, 0.3133], ["Y", 0.7388, 0.4328, 0.3992], ["O", 0.2877, 0.9879, 0.668], ["O", 0.6327, 0.2025, 0.3792], ["N", 0.8564, 0.8845, 0.8393], ["O", 0.7441, 0.2541, 0.5969], ["Y", 0.5697, 0.2127, 0.8286], ["O", 0.28, 0.9853, 0.2501], ["Y", 0.8375, 0.7709, 0.6089], ["O", 0.093, 0.8244, 0.5608], ["O", 0.5075, 0.8419, 0.7595], ["Y", 0.2919, 0.9054, 0.5068], ["Y", 0.7913, 0.7519, 0.3547], ["Y", 0.4191, 0.7474, 0.4076], ["Y", 0.95, 0.2952, 0.5495], ["O", 0.9227, 0.3492, 0.7127], ["O", 0.9308, 0.2909, 0.2447], ["O", 0.509, 0.1135, 0.7491], ["Y", 0.9208, 0.8635, 0.7426], ["O", 0.3484, 0.5153, 0.4252], ["O", 0.8355, 0.1144, 0.3547], ["O", 0.3631, 0.0361, 0.8507], ["Y", 0.3378, 0.6459, 0.791], ["N", 0.8702, 0.3636, 0.4658], ["Y", 0.3541, 0.207, 0.252], ["Y", 0.0223, 0.0071, 0.4833], ["O", 0.593, 0.9729, 0.2606], ["O", 0.2342, 0.6832, 0.7099], ["O", 0.9616, 0.9688, 0.6576], ["Y", 0.1745, 0.7617, 0.6327], ["O", 0.4497, 0.491, 0.5378], ["Y", 0.1788, 0.1087, 0.6274], ["O", 0.3712, 0.5708, 0.6334], ["O", 0.3552, 0.6588, 0.315], ["O", 0.0138, 0.9229, 0.3405], ["O", 0.3638, 0.8225, 0.5805], ["O", 0.8214, 0.7188, 0.2651], ["O", 0.166, 0.1446, 0.542], ["N", 0.6268, 0.3947, 0.6842], ["Y", 0.3604, 0.8507, 0.2799], ["Y", 0.3251, 0.6121, 0.5471], ["Y", 0.6958, 0.4888, 0.2641], ["O", 0.854, 0.7962, 0.5122], ["N", 0.1939, 0.6919, 0.4534], ["Y", 0.7249, 0.193, 0.2977], ["O", 0.9716, 0.6842, 0.6825], ["Y", 0.0234, 0.5776, 0.7538], ["Y", 0.9674, 0.2582, 0.8022], ["O", 0.0323, 0.2419, 0.6243], ["Y", 0.6108, 0.2982, 0.5232], ["O", 0.4684, 0.7797, 0.8727], ["O", 0.1678, 0.4281, 0.7647], ["Y", 0.0972, 0.0153, 0.8591], ["O", 0.468, 0.2806, 0.4556], ["O", 0.9042, 0.6683, 0.4067], ["Y", 0.0635, 0.1598, 0.3443], ["O", 0.0862, 0.8337, 0.906], ["Y", 0.4827, 0.4361, 0.626], ["O", 0.467, 0.4596, 0.2479], ["Y", 0.1273, 0.8021, 0.3856], ["Y", 0.8479, 0.1187, 0.6726], ["Y", 0.0473, 0.8711, 0.2573], ["O", 0.6296, 0.5186, 0.3451], ["Y", 0.2971, 0.318, 0.4829], ["Y", 0.8359, 0.4563, 0.6446], ["Y", 0.3961, 0.1302, 0.3905], ["O", 0.7035, 0.5089, 0.4776], ["O", 0.0785, 0.2016, 0.4341], ["O", 0.724, 0.4301, 0.8834], ["Y", 0.6827, 0.9429, 0.8171], ["O", 0.1281, 0.3935, 0.3428], ["O", 0.8609, 0.0515, 0.7547], ["O", 0.5757, 0.2592, 0.2607], ["O", 0.1598, 0.413, 0.514], ["O", 0.372, 0.9111, 0.3649], ["O", 0.5421, 0.0683, 0.4965], ["O", 0.6447, 0.7722, 0.5894], ["O", 0.7143, 0.727, 0.6979], ["O", 0.4475, 0.2349, 0.5906], ["O", 0.8705, 0.6435, 0.7881], ["O", 0.6249, 0.9916, 0.6494], ["O", 0.131, 0.2202, 0.8369], ["Y", 0.1041, 0.4476, 0.4319], ["Y", 0.2997, 0.3151, 0.7702], ["Y", 0.0645, 0.4973, 0.2865], ["O", 0.097, 0.1067, 0.2483], ["O", 0.497, 0.775, 0.4948], ["Y", 0.6103, 0.9503, 0.5559], ["Y", 0.7539, 0.1355, 0.4351], ["O", 0.7409, 0.1534, 0.8386], ["N", 0.1979, 0.9833, 0.4429], ["O", 0.2834, 0.2991, 0.6783], ["Y", 0.3934, 0.4753, 0.3402], ["Y", 0.1639, 0.4374, 0.67], ["H", 0.6411, 0.9198, 0.261], ["H", 0.4623, 0.5206, 0.2204], ["H", 0.9389, 0.25, 0.2108], ["H", 0.0512, 0.1275, 0.2188], ["H", 0.8605, 0.3729, 0.8562], ["H", 0.6551, 0.4344, 0.9067], ["H", 0.8125, 0.8056, 0.8683], ["H", 0.4868, 0.7399, 0.9051]]}, "structure_after_r2scan": {"lattice_angstrom": [[10.97, 0.0, 0.0], [-5.485, 9.5, 0.0], [0.0, 0.0, 24.194]], "sites_fractional": [["W", 0.1165, 0.6352, 0.0695], ["S", 0.7843, 0.3036, 0.003], ["S", 0.7828, 0.3027, 0.1335], ["W", 0.2839, 0.9717, 0.0693], ["S", 0.9503, 0.6357, 0.0041], ["S", 0.9499, 0.6367, 0.1337], ["W", 0.1172, 0.1374, 0.0695], ["S", 0.784, 0.8028, 0.0027], ["S", 0.7846, 0.8052, 0.1331], ["W", 0.2846, 0.4709, 0.0693], ["S", 0.952, 0.1384, 0.0035], ["S", 0.9481, 0.1363, 0.1328], ["W", 0.4529, 0.8042, 0.0692], ["S", 0.1182, 0.4706, 0.004], ["S", 0.1174, 0.47, 0.1342], ["W", 0.451, 0.303, 0.0689], ["S", 0.1176, 0.9732, 0.0046], ["S", 0.1157, 0.9686, 0.1336], ["W", 0.6186, 0.6375, 0.0687], ["S", 0.2841, 0.3038, 0.0044], ["S", 0.2844, 0.3033, 0.134], ["W", 0.7839, 0.9698, 0.0675], ["S", 0.4511, 0.6366, 0.0043], ["S", 0.4523, 0.6379, 0.134], ["W", 0.6177, 0.1374, 0.0681], ["S", 0.284, 0.8027, 0.0066], ["S", 0.2849, 0.804, 0.1342], ["W", 0.7838, 0.4687, 0.0684], ["S", 0.4501, 0.1369, 0.0034], ["S", 0.4515, 0.1366, 0.1338], ["W", 0.9503, 0.8038, 0.068], ["S", 0.6171, 0.4698, 0.004], ["S", 0.6193, 0.4706, 0.1334], ["W", 0.9503, 0.3047, 0.0687], ["S", 0.6168, 0.9702, 0.003], ["S", 0.6196, 0.9717, 0.1329], ["O", 0.5094, 0.3637, 0.8091], ["Y", 0.315, 0.936, 0.7556], ["Y", 0.5489, 0.7679, 0.676], ["Y", 0.6579, 0.5382, 0.7533], ["O", 0.4645, 0.5569, 0.7508], ["O", 0.8318, 0.081, 0.5137], ["O", 0.1507, 0.9934, 0.7722], ["Y", 0.3013, 0.8502, 0.8904], ["O", 0.1261, 0.7287, 0.2936], ["O", 0.7956, 0.5588, 0.579], ["O", 0.0812, 0.5309, 0.6066], ["Y", 0.5409, 0.1594, 0.6595], ["Y", 0.9387, 0.6429, 0.5016], ["N", 0.1855, 0.7191, 0.8231], ["O", 0.6495, 0.7785, 0.4065], ["Y", 0.9523, 0.6415, 0.8687], ["Y", 0.6388, 0.6757, 0.4933], ["N", 0.317, 0.2431, 0.3368], ["O", 0.9607, 0.4461, 0.8404], ["O", 0.8499, 0.4457, 0.3124], ["Y", 0.7418, 0.4387, 0.4005], ["O", 0.2988, 0.9932, 0.6674], ["O", 0.6393, 0.2093, 0.3777], ["N", 0.8723, 0.8886, 0.8403], ["O", 0.7528, 0.2582, 0.597], ["Y", 0.5804, 0.2164, 0.827], ["O", 0.2866, 0.9883, 0.2454], ["Y", 0.8499, 0.7747, 0.6095], ["O", 0.1014, 0.8302, 0.5618], ["O", 0.5213, 0.8486, 0.7596], ["Y", 0.3006, 0.9125, 0.5081], ["Y", 0.7975, 0.758, 0.3561], ["Y", 0.4293, 0.7541, 0.4094], ["Y", 0.9584, 0.2999, 0.5498], ["O", 0.9351, 0.3535, 0.7134], ["O", 0.9353, 0.3095, 0.2409], ["O", 0.5189, 0.1184, 0.7484], ["Y", 0.9319, 0.8675, 0.7423], ["O", 0.3568, 0.522, 0.4253], ["O", 0.8453, 0.1269, 0.3529], ["O", 0.3713, 0.0417, 0.8499], ["Y", 0.3495, 0.6529, 0.79], ["N", 0.876, 0.3705, 0.4658], ["Y", 0.3601, 0.2106, 0.2524], ["Y", 0.0278, 0.0149, 0.4856], ["O", 0.5998, 0.9802, 0.2606], ["O", 0.2455, 0.6947, 0.7121], ["O", 0.9719, 0.9739, 0.6578], ["Y", 0.1838, 0.767, 0.6328], ["O", 0.4581, 0.4971, 0.539], ["Y", 0.1903, 0.1128, 0.628], ["O", 0.3806, 0.5772, 0.6348], ["O", 0.3676, 0.6674, 0.3155], ["O", 0.0191, 0.9295, 0.3415], ["O", 0.3741, 0.8306, 0.581], ["O", 0.8298, 0.7253, 0.2633], ["O", 0.1745, 0.1527, 0.5431], ["N", 0.6373, 0.4002, 0.6842], ["Y", 0.3676, 0.8565, 0.282], ["Y", 0.3329, 0.6174, 0.5489], ["Y", 0.6986, 0.4961, 0.2654], ["O", 0.8648, 0.8034, 0.5134], ["N", 0.1997, 0.6981, 0.4546], ["Y", 0.7308, 0.2021, 0.2971], ["O", 0.9801, 0.6887, 0.682], ["Y", 0.0333, 0.5814, 0.7534], ["Y", 0.981, 0.2639, 0.8027], ["O", 0.0404, 0.2465, 0.6244], ["Y", 0.6235, 0.3093, 0.5244], ["O", 0.4802, 0.7849, 0.8726], ["O", 0.1798, 0.4351, 0.7655], ["Y", 0.116, 0.0203, 0.8568], ["O", 0.4796, 0.2891, 0.4561], ["O", 0.9104, 0.6729, 0.4056], ["Y", 0.0706, 0.1649, 0.3468], ["O", 0.1016, 0.8386, 0.9096], ["Y", 0.4906, 0.4415, 0.627], ["O", 0.466, 0.46, 0.2465], ["Y", 0.1346, 0.8075, 0.3872], ["Y", 0.8588, 0.1217, 0.673], ["Y", 0.0551, 0.878, 0.2601], ["O", 0.6338, 0.5276, 0.3449], ["Y", 0.308, 0.3257, 0.4842], ["Y", 0.8469, 0.4612, 0.6444], ["Y", 0.4052, 0.1355, 0.3929], ["O", 0.7113, 0.5194, 0.4778], ["O", 0.0876, 0.2091, 0.435], ["O", 0.7342, 0.4414, 0.8844], ["Y", 0.6972, 0.9478, 0.8167], ["O", 0.1375, 0.3996, 0.3428], ["O", 0.8743, 0.0573, 0.7558], ["O", 0.5834, 0.2669, 0.2548], ["O", 0.1687, 0.4198, 0.5145], ["O", 0.3794, 0.9168, 0.3659], ["O", 0.5515, 0.0758, 0.4961], ["O", 0.6553, 0.7777, 0.5891], ["O", 0.7256, 0.7321, 0.6975], ["O", 0.4564, 0.241, 0.5912], ["O", 0.8816, 0.6486, 0.7875], ["O", 0.6364, 0.9973, 0.6493], ["O", 0.1459, 0.2239, 0.8365], ["Y", 0.1121, 0.4538, 0.4332], ["Y", 0.3157, 0.3257, 0.7706], ["Y", 0.0656, 0.5045, 0.2906], ["O", 0.1024, 0.1145, 0.2474], ["O", 0.5029, 0.7798, 0.4959], ["Y", 0.6193, 0.9573, 0.5558], ["Y", 0.7604, 0.1423, 0.4347], ["O", 0.7518, 0.1577, 0.8387], ["N", 0.2041, 0.9882, 0.4442], ["O", 0.2923, 0.3039, 0.6792], ["Y", 0.3961, 0.4794, 0.3405], ["Y", 0.1724, 0.4396, 0.6704], ["H", 0.6472, 0.9274, 0.2667], ["H", 0.4596, 0.5276, 0.2231], ["H", 0.9726, 0.2514, 0.2285], ["H", 0.0559, 0.1245, 0.2154], ["H", 0.8667, 0.3774, 0.8531], ["H", 0.6544, 0.4559, 0.8821], ["H", 0.8271, 0.8083, 0.8689], ["H", 0.4977, 0.7409, 0.9038]]}, "definitions": "The barrier for holes is the channel's valence edge less the insulator's, and that for electrons is the insulator's conduction edge less the channel's. By our own rule, the glass's valence edge passes over one filled level for every 20 anions, which in oxides usually puts it 0.2 to 0.7 eV under the highest, and with nitrogen can put it further. Its conduction edge passes over up to as many empty levels that are spread over fewer than ten atoms.", "notes_on_the_results": {"why_null": "Most of this design's stacks have no gap, so charge can cross their interfaces and pin the line-up. The mean barriers are left null, as are those of each stack with no gap."}, "run_times": ["r²SCAN and HSE06 on the channel in our DFT code, 2 runs (3 to 12 atoms): 22 to 28 s each on 16 vCPUs (AMD EPYC, Intel Xeon).", "melt, quench and vibrations of the glass with PET-MAD, 6 runs (102 atoms): 1,821 to 2,378 s each on 4 vCPUs (AMD EPYC).", "r²SCAN relaxation of the glass in our DFT code, 6 runs (102 atoms): 200 to 579 s each on 16 vCPUs (AMD EPYC, Intel Xeon).", "levels of the glass in our DFT code, once with HSE06 and twice with dielectric-dependent PBE0, 6 runs (102 atoms): 327 to 630 s each on 16 vCPUs (AMD EPYC, Intel Xeon).", "melt and quench of the film with PET-MAD, 16 runs (121 atoms): 1,274 to 2,051 s each on 4 vCPUs (AMD EPYC, Intel Xeon).", "relaxation of the sheet on the film with PET-MAD and D3, 16 runs (157 atoms): 256 to 675 s each on 4 vCPUs (AMD EPYC, Intel Xeon).", "r²SCAN+rVV10 relaxation of the stack in our DFT code, 16 runs (157 atoms): 77 to 221 s each on 16 vCPUs (AMD EPYC, Intel Xeon)."]}